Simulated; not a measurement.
{"formula": "Sr2Ir2O7", "space_group": "Fd-3m", "property": "electric field gradients and quadrupole couplings", "method": {"name": "r²SCAN", "program": "dft", "known_error": "These runs use the DFT code's usual PAW data, as the ground state did."}, "notes": ["The gradients are for atoms at rest. Vzz is the tensor's principal value of largest size. A coupling is the size of eQVzz/h, for the isotope's tabulated quadrupole moment Q (Stone, IAEA, INDC(NDS)-0833, 2021). A site's number counts its element's sites in the structure's order.", "Spin–orbit coupling is left out, which can move the gradients at and beside Ir. In our tests it moved some heavy elements' by next to nothing, and Bi's in Bi₂Se₃ by over half.", "The gradients are those of the magnetic state, whose order, uneven filling of the orbitals or slight distortion can give a site a gradient or an asymmetry that the structure's symmetry forbids. Where it makes a site's atoms differ, the largest is given. An NQR line leaves out the hyperfine field of that order, which would split it.", "The remaining notes are on the crystal's structure and ground state.", "Without a U, r²SCAN can turn an insulating oxide or halide with moments into a metal.", "r²SCAN can give a metal moments that are too large, or that the real one lacks, and can choose the wrong order."], "caution": "Some of these results are doubtful; see the notes after them.", "structure": {"origin_choice": 2, "cell": {"a": 10.43}, "sites": [["Sr", "16c", 0, 0, 0], ["Ir", "16d", 0.5, 0.5, 0.5], ["O", "8a", 0.125, 0.125, 0.125], ["O", "48f", 0.433, 0.125, 0.125]], "relaxed_in": "r²SCAN", "starting_structure": "a calculated one from the Alexandria database"}, "values": {"sites": {"Sr": {"Vzz_1e21_V_per_m2": -19.5, "asymmetry": 0.0, "isotope": "87Sr", "quadrupole_coupling_size_MHz": 144, "highest_NQR_line_MHz": 23.9}, "Ir": {"Vzz_1e21_V_per_m2": -19.8, "asymmetry": 0.0, "Vzz_axis": "along ⟨111⟩", "isotope": "191Ir", "quadrupole_coupling_size_MHz": 390, "highest_NQR_line_MHz": 195}, "O1": {"Vzz_1e21_V_per_m2": 0.0}, "O2": {"Vzz_1e21_V_per_m2": 10.0, "asymmetry": 0.04, "isotope": "17O", "quadrupole_coupling_size_MHz": 6.22, "highest_NQR_line_MHz": 1.86}}}, "ground_state": {"method": "r²SCAN", "program": "dft", "energy_above_hull_meV_per_atom": 70, "magnetic_order": "ferromagnetic"}, "notes_on_the_results": {"notes": ["Among the atoms of Ir, Vzz lies along 4 different directions.", "By Löwdin's projections in the DFT code, Ir's d orbitals hold 6.82 electrons, and dxy + dx²−y² − (dxz + dyz)/2 − dz² is −0.20, with z along the axis of Vzz. These counts move charge from anions to cations, so they compare only between sites with like neighbours, and to about 0.03 electron. A positive imbalance makes Vzz more positive, but uneven p orbitals, which aren't counted, often outweigh it.", "The gradient at Ir is less sure than the known error says.", "At Sr and O2, a coarser mesh of k-points may change the gradient by up to a quarter, or by 0.04 × 10²¹ V/m² where it is small.", "The remaining notes are on the crystal's structure and ground state.", "The crystal lies 70 meV per atom above another structure of this formula, one built by analogy with a form of Sr₂Sb₂O₇, in space group Imma.", "Spin–orbit coupling takes the ground state's density of states at the Fermi level from 0.55 to 0.39 per eV per atom. So large a change may come from a sharp peak, and is then unreliable."]}, "run_times": {"this_property": ["r²SCAN single point with electric field gradients (22 atoms, 9×9×9 k-mesh, spin-polarised): 90 s on 4 vCPUs (Intel Xeon).", "r²SCAN single point with electric field gradients on a coarser k-mesh as a check (22 atoms, 7×7×7 k-mesh, spin-polarised): 2.6 min on 4 vCPUs (Intel Xeon).", "r²SCAN single point (22 atoms, 432 k-points, spin-polarised): 23 s on 16 vCPUs (AMD EPYC).", "Together these used 22 vCPU-minutes."]}}